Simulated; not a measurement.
{"series": "A molecule breaks one of a surface atom's bonds (the etchant: HF; the proton's relay: none; the surface: Si(100)-(2×1), with one F on each dimer atom; the site: 1; the atom's end groups at first: F; the atom's replaced neighbours: 2 Ge; the kind of bond: one to the solid; the earlier steps' gas: F₂)", "what_changes": "the number of earlier steps on that atom, and where an atom has unlike bonds the one that breaks", "about": "These values are gathered from the members' own records, and the series may have further members that aren't given here. A pair of members is compared in the methods that have both. The methods disagree on it if two put it in opposite orders, each by more than any stated margin, and it's otherwise too close to tell if one is within that margin. Signs are counted likewise. A percentage is null where the mean size is within the margin. Agreement between methods doesn't show that they're right.", "quantities": [{"quantity": "the barrier from the lowest earlier minimum on the surface to the saddle, in eV", "methods_and_checks": [{"for": ["0, (*Ge)₂(*SiF)SiF, bond to *SiF (a dimer bond)"], "about": "Plane-wave PAW DFT on slabs in the DFT code, with no zero-point terms. A learned potential proposed the structures, r²SCAN+rVV10 converged them, and any other method is a single point on those. Where 17 saddles from the same search were set against experiments, mostly for small molecules on silicon and metals, r²SCAN+rVV10's energy from the gas was off by 0.38 eV on average (70% of their mean size), and too low in 16. Against seven measured activation energies of eliminations from silanes, halodisilanes and germanes in the gas, r²SCAN+rVV10 with zero-point terms was off by 0.18 eV on average (8%), and missed our mark on the changes between like reactions (0.28 eV off, or about 100% of their mean size). On those molecules ωB97M-V (7%) and CCSD(T) (5%) met our marks. The highest step of one atom's removal didn't predict the measured activation energies of eight whole etches of Si and SiO₂, and missed our mark. Three of those, all by halogens or their atoms, had a stage for which no path to a stable product was found, and the other five were off by 0.8 eV on average (about 80%). RPBE has no dispersion term, so can put a state that dispersion binds, as it does a large adsorbed molecule, far too high. The methods' agreement is therefore also counted without it."}, {"for": ["1, (*Ge)₂SiF₂, bond to *Ge (a back bond)", "2, (*Ge)SiF₃, bond to *Ge (a back bond)"], "about": "Plane-wave PAW DFT on slabs in the DFT code, with no zero-point terms. A learned potential proposed the structures, r²SCAN+rVV10 converged them, and any other method is a single point on those. Where 17 saddles from the same search were set against experiments, mostly for small molecules on silicon and metals, r²SCAN+rVV10's energy from the gas was off by 0.38 eV on average (70% of their mean size), and too low in 16. Against seven measured activation energies of eliminations from silanes, halodisilanes and germanes in the gas, r²SCAN+rVV10 with zero-point terms was off by 0.18 eV on average (8%), and missed our mark on the changes between like reactions (0.28 eV off, or about 100% of their mean size). On those molecules ωB97M-V (7%) and CCSD(T) (5%) met our marks. The highest step of one atom's removal didn't predict the measured activation energies of eight whole etches of Si and SiO₂, and missed our mark. Three of those, all by halogens or their atoms, had a stage for which no path to a stable product was found, and the other five were off by 0.8 eV on average (about 80%). RPBE has no dispersion term, so can put a state that dispersion binds, as it does a large adsorbed molecule, far too high. The methods' agreement is therefore also counted without it. A value “on a cluster” is a hybrid's on the slab, corrected to the named method on a cluster that is cut from it, and so isn't independent of that hybrid's."}], "members": [{"member": "0, (*Ge)₂(*SiF)SiF, bond to *SiF (a dimer bond)", "r²SCAN+rVV10": 1.57, "HSE06-D3(BJ)": 1.62, "rev-vdW-DF2": 1.48, "RPBE": 1.52, "ωB97M-V": 1.7}, {"member": "1, (*Ge)₂SiF₂, bond to *Ge (a back bond)", "r²SCAN+rVV10": 1.31, "CCSD(T) on a cluster": 1.66, "HSE06-D3(BJ)": 1.45, "rev-vdW-DF2": 1.27, "RPBE": 1.3, "ωB97M-V": 1.56}, {"member": "2, (*Ge)SiF₃, bond to *Ge (a back bond)", "note": "Only a later part of the step has a saddle. Earlier steps left its group in a pit, and the value includes the relief of any strain there."}], "agreement": {"margin": 0.03, "all methods but RPBE and CCSD(T) on a cluster": {"on_each_member's_sign": {"agree": 2, "disagree": 0}, "on_each_pair's_order": {"agree": 1, "disagree": 0}}, "all methods": {"on_each_member's_sign": {"agree": 2, "disagree": 0}, "on_each_pair's_order": {"agree": 1, "disagree": 0}}, "HSE06-D3(BJ) against r²SCAN+rVV10": {"on_each_member's_sign": {"agree": 2, "disagree": 0}, "on_each_pair's_order": {"agree": 1, "disagree": 0}, "mean_difference": 0.095, "mean_absolute_difference_as_percent_of_the_mean_size": 6.6, "mean_absolute_difference_in_changes_between_members_as_percent_of_their_mean_size": 34.6}, "rev-vdW-DF2 against r²SCAN+rVV10": {"on_each_member's_sign": {"agree": 2, "disagree": 0}, "on_each_pair's_order": {"agree": 1, "disagree": 0}, "mean_difference": -0.065, "mean_absolute_difference_as_percent_of_the_mean_size": 4.5, "mean_absolute_difference_in_changes_between_members_as_percent_of_their_mean_size": 19.2}, "ωB97M-V against r²SCAN+rVV10": {"on_each_member's_sign": {"agree": 2, "disagree": 0}, "on_each_pair's_order": {"agree": 1, "disagree": 0}, "mean_difference": 0.19, "mean_absolute_difference_as_percent_of_the_mean_size": 13.2, "mean_absolute_difference_in_changes_between_members_as_percent_of_their_mean_size": 46.2}, "RPBE against r²SCAN+rVV10": {"on_each_member's_sign": {"agree": 2, "disagree": 0}, "on_each_pair's_order": {"agree": 1, "disagree": 0}, "mean_difference": -0.03, "mean_absolute_difference_as_percent_of_the_mean_size": 2.1, "mean_absolute_difference_in_changes_between_members_as_percent_of_their_mean_size": 15.4}}}, {"quantity": "the largest rise on the whole way from the reactants to the products, any desorption included, in eV", "methods_and_checks": [{"for": ["0, (*Ge)₂(*SiF)SiF, bond to *SiF (a dimer bond)"], "about": "Plane-wave PAW DFT on slabs in the DFT code, with no zero-point terms. A learned potential proposed the structures, r²SCAN+rVV10 converged them, and any other method is a single point on those. Where 17 saddles from the same search were set against experiments, mostly for small molecules on silicon and metals, r²SCAN+rVV10's energy from the gas was off by 0.38 eV on average (70% of their mean size), and too low in 16. Against seven measured activation energies of eliminations from silanes, halodisilanes and germanes in the gas, r²SCAN+rVV10 with zero-point terms was off by 0.18 eV on average (8%), and missed our mark on the changes between like reactions (0.28 eV off, or about 100% of their mean size). On those molecules ωB97M-V (7%) and CCSD(T) (5%) met our marks. The highest step of one atom's removal didn't predict the measured activation energies of eight whole etches of Si and SiO₂, and missed our mark. Three of those, all by halogens or their atoms, had a stage for which no path to a stable product was found, and the other five were off by 0.8 eV on average (about 80%). RPBE has no dispersion term, so can put a state that dispersion binds, as it does a large adsorbed molecule, far too high. The methods' agreement is therefore also counted without it."}, {"for": ["1, (*Ge)₂SiF₂, bond to *Ge (a back bond)", "2, (*Ge)SiF₃, bond to *Ge (a back bond)"], "about": "Plane-wave PAW DFT on slabs in the DFT code, with no zero-point terms. A learned potential proposed the structures, r²SCAN+rVV10 converged them, and any other method is a single point on those. Where 17 saddles from the same search were set against experiments, mostly for small molecules on silicon and metals, r²SCAN+rVV10's energy from the gas was off by 0.38 eV on average (70% of their mean size), and too low in 16. Against seven measured activation energies of eliminations from silanes, halodisilanes and germanes in the gas, r²SCAN+rVV10 with zero-point terms was off by 0.18 eV on average (8%), and missed our mark on the changes between like reactions (0.28 eV off, or about 100% of their mean size). On those molecules ωB97M-V (7%) and CCSD(T) (5%) met our marks. The highest step of one atom's removal didn't predict the measured activation energies of eight whole etches of Si and SiO₂, and missed our mark. Three of those, all by halogens or their atoms, had a stage for which no path to a stable product was found, and the other five were off by 0.8 eV on average (about 80%). RPBE has no dispersion term, so can put a state that dispersion binds, as it does a large adsorbed molecule, far too high. The methods' agreement is therefore also counted without it. A value “on a cluster” is a hybrid's on the slab, corrected to the named method on a cluster that is cut from it, and so isn't independent of that hybrid's."}], "members": [{"member": "0, (*Ge)₂(*SiF)SiF, bond to *SiF (a dimer bond)", "r²SCAN+rVV10": 1.57, "HSE06-D3(BJ)": 1.62, "rev-vdW-DF2": 1.48, "RPBE": 1.52, "ωB97M-V": 1.7}, {"member": "1, (*Ge)₂SiF₂, bond to *Ge (a back bond)", "r²SCAN+rVV10": 1.31, "CCSD(T) on a cluster": 1.66, "HSE06-D3(BJ)": 1.45, "rev-vdW-DF2": 1.27, "RPBE": 1.37, "ωB97M-V": 1.56}, {"member": "2, (*Ge)SiF₃, bond to *Ge (a back bond)", "note": "Only a later part of the step has a saddle. Earlier steps left its group in a pit, and the value includes the relief of any strain there."}], "agreement": {"margin": 0.03, "all methods but RPBE and CCSD(T) on a cluster": {"on_each_member's_sign": {"agree": 2, "disagree": 0}, "on_each_pair's_order": {"agree": 1, "disagree": 0}}, "all methods": {"on_each_member's_sign": {"agree": 2, "disagree": 0}, "on_each_pair's_order": {"agree": 1, "disagree": 0}}, "HSE06-D3(BJ) against r²SCAN+rVV10": {"on_each_member's_sign": {"agree": 2, "disagree": 0}, "on_each_pair's_order": {"agree": 1, "disagree": 0}, "mean_difference": 0.095, "mean_absolute_difference_as_percent_of_the_mean_size": 6.6, "mean_absolute_difference_in_changes_between_members_as_percent_of_their_mean_size": 34.6}, "rev-vdW-DF2 against r²SCAN+rVV10": {"on_each_member's_sign": {"agree": 2, "disagree": 0}, "on_each_pair's_order": {"agree": 1, "disagree": 0}, "mean_difference": -0.065, "mean_absolute_difference_as_percent_of_the_mean_size": 4.5, "mean_absolute_difference_in_changes_between_members_as_percent_of_their_mean_size": 19.2}, "ωB97M-V against r²SCAN+rVV10": {"on_each_member's_sign": {"agree": 2, "disagree": 0}, "on_each_pair's_order": {"agree": 1, "disagree": 0}, "mean_difference": 0.19, "mean_absolute_difference_as_percent_of_the_mean_size": 13.2, "mean_absolute_difference_in_changes_between_members_as_percent_of_their_mean_size": 46.2}, "RPBE against r²SCAN+rVV10": {"on_each_member's_sign": {"agree": 2, "disagree": 0}, "on_each_pair's_order": {"agree": 1, "disagree": 0}, "mean_difference": 0.005, "mean_absolute_difference_as_percent_of_the_mean_size": 3.8, "mean_absolute_difference_in_changes_between_members_as_percent_of_their_mean_size": 42.3}}}, {"quantity": "the saddle's energy from the gas, in eV", "methods_and_checks": [{"for": ["0, (*Ge)₂(*SiF)SiF, bond to *SiF (a dimer bond)"], "about": "Plane-wave PAW DFT on slabs in the DFT code, with no zero-point terms. A learned potential proposed the structures, r²SCAN+rVV10 converged them, and any other method is a single point on those. Where 17 saddles from the same search were set against experiments, mostly for small molecules on silicon and metals, r²SCAN+rVV10's energy from the gas was off by 0.38 eV on average (70% of their mean size), and too low in 16. Against seven measured activation energies of eliminations from silanes, halodisilanes and germanes in the gas, r²SCAN+rVV10 with zero-point terms was off by 0.18 eV on average (8%), and missed our mark on the changes between like reactions (0.28 eV off, or about 100% of their mean size). On those molecules ωB97M-V (7%) and CCSD(T) (5%) met our marks. The highest step of one atom's removal didn't predict the measured activation energies of eight whole etches of Si and SiO₂, and missed our mark. Three of those, all by halogens or their atoms, had a stage for which no path to a stable product was found, and the other five were off by 0.8 eV on average (about 80%). RPBE has no dispersion term, so can put a state that dispersion binds, as it does a large adsorbed molecule, far too high. The methods' agreement is therefore also counted without it."}, {"for": ["1, (*Ge)₂SiF₂, bond to *Ge (a back bond)", "2, (*Ge)SiF₃, bond to *Ge (a back bond)"], "about": "Plane-wave PAW DFT on slabs in the DFT code, with no zero-point terms. A learned potential proposed the structures, r²SCAN+rVV10 converged them, and any other method is a single point on those. Where 17 saddles from the same search were set against experiments, mostly for small molecules on silicon and metals, r²SCAN+rVV10's energy from the gas was off by 0.38 eV on average (70% of their mean size), and too low in 16. Against seven measured activation energies of eliminations from silanes, halodisilanes and germanes in the gas, r²SCAN+rVV10 with zero-point terms was off by 0.18 eV on average (8%), and missed our mark on the changes between like reactions (0.28 eV off, or about 100% of their mean size). On those molecules ωB97M-V (7%) and CCSD(T) (5%) met our marks. The highest step of one atom's removal didn't predict the measured activation energies of eight whole etches of Si and SiO₂, and missed our mark. Three of those, all by halogens or their atoms, had a stage for which no path to a stable product was found, and the other five were off by 0.8 eV on average (about 80%). RPBE has no dispersion term, so can put a state that dispersion binds, as it does a large adsorbed molecule, far too high. The methods' agreement is therefore also counted without it. A value “on a cluster” is a hybrid's on the slab, corrected to the named method on a cluster that is cut from it, and so isn't independent of that hybrid's."}], "members": [{"member": "0, (*Ge)₂(*SiF)SiF, bond to *SiF (a dimer bond)", "r²SCAN+rVV10": 1.15, "HSE06-D3(BJ)": 1.3, "rev-vdW-DF2": 1.15, "RPBE": 1.52, "ωB97M-V": 1.3}, {"member": "1, (*Ge)₂SiF₂, bond to *Ge (a back bond)", "r²SCAN+rVV10": 0.94, "CCSD(T) on a cluster": 1.35, "HSE06-D3(BJ)": 1.2, "rev-vdW-DF2": 1.0, "RPBE": 1.37, "ωB97M-V": 1.22}, {"member": "2, (*Ge)SiF₃, bond to *Ge (a back bond)", "note": "Only a later part of the step has a saddle. Earlier steps left its group in a pit, and the value includes the relief of any strain there."}], "agreement": {"margin": 0.03, "all methods but RPBE and CCSD(T) on a cluster": {"on_each_member's_sign": {"agree": 2, "disagree": 0}, "on_each_pair's_order": {"agree": 1, "disagree": 0}}, "all methods": {"on_each_member's_sign": {"agree": 2, "disagree": 0}, "on_each_pair's_order": {"agree": 1, "disagree": 0}}, "HSE06-D3(BJ) against r²SCAN+rVV10": {"on_each_member's_sign": {"agree": 2, "disagree": 0}, "on_each_pair's_order": {"agree": 1, "disagree": 0}, "mean_difference": 0.205, "mean_absolute_difference_as_percent_of_the_mean_size": 19.6, "mean_absolute_difference_in_changes_between_members_as_percent_of_their_mean_size": 52.4}, "rev-vdW-DF2 against r²SCAN+rVV10": {"on_each_member's_sign": {"agree": 2, "disagree": 0}, "on_each_pair's_order": {"agree": 1, "disagree": 0}, "mean_difference": 0.03, "mean_absolute_difference_as_percent_of_the_mean_size": 2.9, "mean_absolute_difference_in_changes_between_members_as_percent_of_their_mean_size": 28.6}, "ωB97M-V against r²SCAN+rVV10": {"on_each_member's_sign": {"agree": 2, "disagree": 0}, "on_each_pair's_order": {"agree": 1, "disagree": 0}, "mean_difference": 0.215, "mean_absolute_difference_as_percent_of_the_mean_size": 20.6, "mean_absolute_difference_in_changes_between_members_as_percent_of_their_mean_size": 61.9}, "RPBE against r²SCAN+rVV10": {"on_each_member's_sign": {"agree": 2, "disagree": 0}, "on_each_pair's_order": {"agree": 1, "disagree": 0}, "mean_difference": 0.4, "mean_absolute_difference_as_percent_of_the_mean_size": 38.3, "mean_absolute_difference_in_changes_between_members_as_percent_of_their_mean_size": 28.6}}}, {"quantity": "the adsorption energy, in eV", "methods_and_checks": [{"for": ["0, (*Ge)₂(*SiF)SiF, bond to *SiF (a dimer bond)"], "about": "Plane-wave PAW DFT on slabs in the DFT code, with no zero-point terms. A learned potential proposed the structures, r²SCAN+rVV10 converged them, and any other method is a single point on those. Where 17 saddles from the same search were set against experiments, mostly for small molecules on silicon and metals, r²SCAN+rVV10's energy from the gas was off by 0.38 eV on average (70% of their mean size), and too low in 16. Against seven measured activation energies of eliminations from silanes, halodisilanes and germanes in the gas, r²SCAN+rVV10 with zero-point terms was off by 0.18 eV on average (8%), and missed our mark on the changes between like reactions (0.28 eV off, or about 100% of their mean size). On those molecules ωB97M-V (7%) and CCSD(T) (5%) met our marks. The highest step of one atom's removal didn't predict the measured activation energies of eight whole etches of Si and SiO₂, and missed our mark. Three of those, all by halogens or their atoms, had a stage for which no path to a stable product was found, and the other five were off by 0.8 eV on average (about 80%). RPBE has no dispersion term, so can put a state that dispersion binds, as it does a large adsorbed molecule, far too high. The methods' agreement is therefore also counted without it."}, {"for": ["1, (*Ge)₂SiF₂, bond to *Ge (a back bond)", "2, (*Ge)SiF₃, bond to *Ge (a back bond)"], "about": "Plane-wave PAW DFT on slabs in the DFT code, with no zero-point terms. A learned potential proposed the structures, r²SCAN+rVV10 converged them, and any other method is a single point on those. Where 17 saddles from the same search were set against experiments, mostly for small molecules on silicon and metals, r²SCAN+rVV10's energy from the gas was off by 0.38 eV on average (70% of their mean size), and too low in 16. Against seven measured activation energies of eliminations from silanes, halodisilanes and germanes in the gas, r²SCAN+rVV10 with zero-point terms was off by 0.18 eV on average (8%), and missed our mark on the changes between like reactions (0.28 eV off, or about 100% of their mean size). On those molecules ωB97M-V (7%) and CCSD(T) (5%) met our marks. The highest step of one atom's removal didn't predict the measured activation energies of eight whole etches of Si and SiO₂, and missed our mark. Three of those, all by halogens or their atoms, had a stage for which no path to a stable product was found, and the other five were off by 0.8 eV on average (about 80%). RPBE has no dispersion term, so can put a state that dispersion binds, as it does a large adsorbed molecule, far too high. The methods' agreement is therefore also counted without it. A value “on a cluster” is a hybrid's on the slab, corrected to the named method on a cluster that is cut from it, and so isn't independent of that hybrid's."}], "members": [{"member": "0, (*Ge)₂(*SiF)SiF, bond to *SiF (a dimer bond)", "r²SCAN+rVV10": -0.42, "HSE06-D3(BJ)": -0.32, "rev-vdW-DF2": -0.33, "RPBE": -0.01, "ωB97M-V": -0.4}, {"member": "1, (*Ge)₂SiF₂, bond to *Ge (a back bond)", "r²SCAN+rVV10": -0.37, "CCSD(T) on a cluster": -0.3, "HSE06-D3(BJ)": -0.25, "rev-vdW-DF2": -0.28, "RPBE": 0.07, "ωB97M-V": -0.35}, {"member": "2, (*Ge)SiF₃, bond to *Ge (a back bond)", "note": "Its own record lists a doubt. Its path starts with one bond already parted, for which no saddle was located. Earlier steps left its group in a pit, and the value includes the relief of any strain there.", "r²SCAN+rVV10": -0.35, "HSE06-D3(BJ)": -0.22, "rev-vdW-DF2": -0.24, "RPBE": 0.12, "ωB97M-V on a cluster": -0.24}], "agreement": {"margin": 0.03, "all methods but RPBE and CCSD(T) on a cluster and ωB97M-V on a cluster": {"on_each_member's_sign": {"agree": 3, "disagree": 0}, "on_each_pair's_order": {"agree": 2, "disagree": 0, "too_close_to_tell": 1}}, "all methods": {"on_each_member's_sign": {"agree": 0, "disagree": 2, "too_close_to_tell": 1}, "on_each_pair's_order": {"agree": 2, "disagree": 0, "too_close_to_tell": 1}}, "HSE06-D3(BJ) against r²SCAN+rVV10": {"on_each_member's_sign": {"agree": 3, "disagree": 0}, "on_each_pair's_order": {"agree": 2, "disagree": 0, "too_close_to_tell": 1}, "mean_difference": 0.117, "mean_absolute_difference_as_percent_of_the_mean_size": 30.7, "mean_absolute_difference_in_changes_between_members_as_percent_of_their_mean_size": 42.9}, "rev-vdW-DF2 against r²SCAN+rVV10": {"on_each_member's_sign": {"agree": 3, "disagree": 0}, "on_each_pair's_order": {"agree": 2, "disagree": 0, "too_close_to_tell": 1}, "mean_difference": 0.0967, "mean_absolute_difference_as_percent_of_the_mean_size": 25.4, "mean_absolute_difference_in_changes_between_members_as_percent_of_their_mean_size": 28.6}, "ωB97M-V against r²SCAN+rVV10": {"on_each_member's_sign": {"agree": 2, "disagree": 0}, "on_each_pair's_order": {"agree": 1, "disagree": 0}, "mean_difference": 0.02, "mean_absolute_difference_as_percent_of_the_mean_size": 5.1, "mean_absolute_difference_in_changes_between_members_as_percent_of_their_mean_size": 0.0}, "RPBE against r²SCAN+rVV10": {"on_each_member's_sign": {"agree": 0, "disagree": 2, "too_close_to_tell": 1}, "on_each_pair's_order": {"agree": 2, "disagree": 0, "too_close_to_tell": 1}, "mean_difference": 0.44, "mean_absolute_difference_as_percent_of_the_mean_size": 115.8, "mean_absolute_difference_in_changes_between_members_as_percent_of_their_mean_size": 85.7}}}, {"quantity": "the reaction energy, in eV", "methods_and_checks": [{"for": ["0, (*Ge)₂(*SiF)SiF, bond to *SiF (a dimer bond)"], "about": "Plane-wave PAW DFT on slabs in the DFT code, with no zero-point terms. A learned potential proposed the structures, r²SCAN+rVV10 converged them, and any other method is a single point on those. Where 17 saddles from the same search were set against experiments, mostly for small molecules on silicon and metals, r²SCAN+rVV10's energy from the gas was off by 0.38 eV on average (70% of their mean size), and too low in 16. Against seven measured activation energies of eliminations from silanes, halodisilanes and germanes in the gas, r²SCAN+rVV10 with zero-point terms was off by 0.18 eV on average (8%), and missed our mark on the changes between like reactions (0.28 eV off, or about 100% of their mean size). On those molecules ωB97M-V (7%) and CCSD(T) (5%) met our marks. The highest step of one atom's removal didn't predict the measured activation energies of eight whole etches of Si and SiO₂, and missed our mark. Three of those, all by halogens or their atoms, had a stage for which no path to a stable product was found, and the other five were off by 0.8 eV on average (about 80%). RPBE has no dispersion term, so can put a state that dispersion binds, as it does a large adsorbed molecule, far too high. The methods' agreement is therefore also counted without it."}, {"for": ["1, (*Ge)₂SiF₂, bond to *Ge (a back bond)", "2, (*Ge)SiF₃, bond to *Ge (a back bond)"], "about": "Plane-wave PAW DFT on slabs in the DFT code, with no zero-point terms. A learned potential proposed the structures, r²SCAN+rVV10 converged them, and any other method is a single point on those. Where 17 saddles from the same search were set against experiments, mostly for small molecules on silicon and metals, r²SCAN+rVV10's energy from the gas was off by 0.38 eV on average (70% of their mean size), and too low in 16. Against seven measured activation energies of eliminations from silanes, halodisilanes and germanes in the gas, r²SCAN+rVV10 with zero-point terms was off by 0.18 eV on average (8%), and missed our mark on the changes between like reactions (0.28 eV off, or about 100% of their mean size). On those molecules ωB97M-V (7%) and CCSD(T) (5%) met our marks. The highest step of one atom's removal didn't predict the measured activation energies of eight whole etches of Si and SiO₂, and missed our mark. Three of those, all by halogens or their atoms, had a stage for which no path to a stable product was found, and the other five were off by 0.8 eV on average (about 80%). RPBE has no dispersion term, so can put a state that dispersion binds, as it does a large adsorbed molecule, far too high. The methods' agreement is therefore also counted without it. A value “on a cluster” is a hybrid's on the slab, corrected to the named method on a cluster that is cut from it, and so isn't independent of that hybrid's."}], "members": [{"member": "0, (*Ge)₂(*SiF)SiF, bond to *SiF (a dimer bond)", "r²SCAN+rVV10": -1.7, "HSE06-D3(BJ)": -1.42, "rev-vdW-DF2": -1.47, "RPBE": -0.91, "ωB97M-V": -1.74}, {"member": "1, (*Ge)₂SiF₂, bond to *Ge (a back bond)", "r²SCAN+rVV10": -1.16, "CCSD(T) on a cluster": -1.1, "HSE06-D3(BJ)": -0.91, "rev-vdW-DF2": -0.97, "RPBE": -0.61, "ωB97M-V": -1.14}, {"member": "2, (*Ge)SiF₃, bond to *Ge (a back bond)", "note": "Its own record lists a doubt. Earlier steps left its group in a pit, and the value includes the relief of any strain there.", "r²SCAN+rVV10": -1.21, "HSE06-D3(BJ)": -1.15, "rev-vdW-DF2": -1.18, "RPBE": -1.86, "ωB97M-V on a cluster": -1.21}], "agreement": {"margin": 0.03, "all methods but RPBE and CCSD(T) on a cluster and ωB97M-V on a cluster": {"on_each_member's_sign": {"agree": 3, "disagree": 0}, "on_each_pair's_order": {"agree": 3, "disagree": 0}}, "all methods": {"on_each_member's_sign": {"agree": 3, "disagree": 0}, "on_each_pair's_order": {"agree": 2, "disagree": 1}}, "HSE06-D3(BJ) against r²SCAN+rVV10": {"on_each_member's_sign": {"agree": 3, "disagree": 0}, "on_each_pair's_order": {"agree": 3, "disagree": 0}, "mean_difference": 0.197, "mean_absolute_difference_as_percent_of_the_mean_size": 14.5, "mean_absolute_difference_in_changes_between_members_as_percent_of_their_mean_size": 40.7}, "rev-vdW-DF2 against r²SCAN+rVV10": {"on_each_member's_sign": {"agree": 3, "disagree": 0}, "on_each_pair's_order": {"agree": 3, "disagree": 0}, "mean_difference": 0.15, "mean_absolute_difference_as_percent_of_the_mean_size": 11.1, "mean_absolute_difference_in_changes_between_members_as_percent_of_their_mean_size": 37.0}, "ωB97M-V against r²SCAN+rVV10": {"on_each_member's_sign": {"agree": 2, "disagree": 0}, "on_each_pair's_order": {"agree": 1, "disagree": 0}, "mean_difference": -0.01, "mean_absolute_difference_as_percent_of_the_mean_size": 2.1, "mean_absolute_difference_in_changes_between_members_as_percent_of_their_mean_size": 11.1}, "RPBE against r²SCAN+rVV10": {"on_each_member's_sign": {"agree": 3, "disagree": 0}, "on_each_pair's_order": {"agree": 2, "disagree": 1}, "mean_difference": 0.23, "mean_absolute_difference_as_percent_of_the_mean_size": 48.9, "mean_absolute_difference_in_changes_between_members_as_percent_of_their_mean_size": 266.7}}}]}